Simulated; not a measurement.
{"formula": "Ni3Sn4", "space_group": "C2/m", "property": "dilute substitutional solute", "of": {"solute": "Fe"}, "method": {"name": "r²SCAN supercell, relaxed in a fixed cell and corrected for its strain", "program": "dft", "known_error": "In pure non-magnetic metals, plain r²SCAN missed 22 measured heats of solution by 0.13 eV on average and up to 0.5, 32 changes of volume by 0.6 Å³ and up to 3.8, with transition metals' the worst, and 18 bindings with a vacancy by 0.07 eV and up to 0.2, and all three heats at saturation were 0.3 to 0.7 eV too high; no compound was checked."}, "notes": ["One atom of Fe took the place of one of Ni or Sn in a supercell of 56 atoms that repeats every 9.6 Å, and the atoms were relaxed in the fixed cell. Each of four unlike sites was calculated.", "No site between the atoms was calculated. Each relaxation kept its starting symmetry, so a lower form with less would have been missed. Zero-point motion and the entropy of vibrations are left out.", "An element's sites are numbered in the order in which the structure lists them.", "The values leave out spin–orbit coupling.", "The remaining notes are on the crystal's structure and ground state.", "r²SCAN puts grey tin, the reference for Sn, about 0.1 eV per atom too far below white tin, the metal (against the real difference in Mehl et al., arXiv:2010.07168). So a metal's formation energy can be about 0.1 eV too high for each Sn atom, as our fit to measured intermetallics also finds, with a wide scatter. That changes its energy above the hull only where elemental Sn is a competing phase."], "structure": {"cell": {"a": 12.181, "b": 4.06, "c": 5.2, "beta": 105.09}, "sites": [["Ni", "2a", 0, 0, 0], ["Ni", "4i", 0.2154, 0, 0.3362], ["Sn", "4i", 0.1722, 0, 0.8126], ["Sn", "4i", 0.4274, 0, 0.6864]], "relaxed_in": "r²SCAN", "starting_structure": "a measured one from the Crystallography Open Database"}, "values": {"replaces": "Ni", "site": ["Ni", "4i", 0.2154, 0, 0.3362], "heat_of_solution_from_its_element_eV": 0.58, "chemical_potential_of_the_replaced_atom_for_that_heat_from_its_element_eV": -0.42, "heat_of_solution_at_saturation_eV": 0.58, "change_of_volume_Å3_per_solute_atom": 4.1, "solute_moment_μB": 2.6}, "ground_state": {"method": "r²SCAN", "program": "dft", "energy_above_hull_meV_per_atom": 7, "magnetic_order": "none"}, "notes_on_the_results": {"notes": ["Its heat of solution on Ni2 is 0.58 eV, counted from ferromagnetic bcc Fe (space group Im-3m). That is for the growth of the host that favours the solute most, with a chemical potential, counted from the element at 0 K, of −0.42 eV for Ni, in equilibrium with elemental Sn. It would be 0.69 eV on Ni1, 1.32 eV on Sn1 and 1.34 eV on Sn2, in the growth that favours each. None of the compounds of Fe that were calculated would form first in that growth, so the heat at saturation is the same. The higher that is, the less dissolves. r²SCAN puts the magnetic metal Fe too low in energy beside many of its compounds, so a heat that is counted from it may be some tenths of an eV too high, above all where the solute loses its moment.", "Relaxing moves the nearest atoms: 7 Sn by 0.05 Å outwards on average; 3 Ni by 0.04 Å inwards on average. By the cell's stress and the host's bulk modulus, each atom of Fe would swell the crystal by 4.1 Å³, or 23% of a mean atom's volume. The Fe has a moment of 2.62 μB. A real solute's may fluctuate or be screened, which this calculation can't show, and its size and heat depend on it. The cell has a net moment of 2.86 μB, along the solute's."]}, "run_times": {"this_property": ["Choice of a supercell: 3 s on 16 vCPUs (AMD EPYC).", "r²SCAN single point, 11 runs: from 24 s (7 atoms, 1,440 k-points) to 9.2 min (56 atoms, 180 k-points, spin-polarised) on 16 vCPUs (AMD EPYC), summing to 40 min.", "r²SCAN relaxation in a fixed cell, 12 runs (56 atoms, 18 k-points): from 28 s (4 steps) to 3.9 min (spin-polarised, 6 steps) on 16 vCPUs (AMD EPYC), summing to 19 min.", "Together these used 16 vCPU-hours.", "Its runs, timed or not, include those on the perfect crystal, but not any shared ones behind its elements' energies and its competing phases."]}}